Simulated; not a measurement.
{"formula": "Sr3Pd2Ag7", "space_group": "R-3m", "property": "plasma frequency and Fermi velocity", "method": {"name": "r²SCAN", "program": "The DFT code and BoltzTraP2 26.3.1", "known_error": "In our tests on 28 metals, its plasma frequencies missed the measured ones by 13% in the median and were mostly too high, most of all in the magnets Fe and FeSn, at 1.7 and 2.6 times the measured."}, "notes": ["BoltzTraP2 interpolated the bands from 213 irreducible k-points. The sums over the Fermi surface are at 300 K, without spin–orbit coupling. The plasma frequency is Drude's, unscreened. All electrons are taken to have one mean free path λ, which isn't calculated. Correlations that make electrons heavier are left out."], "values": {"plasma_frequency_eV": 4.39, "rms_fermi_velocity_1e5_m_per_s": 5.98, "resistivity_times_mean_free_path_1e-16_ohm_m2": 16.8, "lowest_plasma_frequency_eV": 4.29, "highest_plasma_frequency_eV": 4.43, "resistivity_times_mean_free_path_along_best_axis_1e-16_ohm_m2": 16.7, "resistivity_times_mean_free_path_along_worst_axis_1e-16_ohm_m2": 17.1}, "structure": {"cell": {"a": 5.69, "c": 28.12}, "sites": [["Sr", "3a", 0, 0, 0], ["Sr", "6c", 0, 0, 0.1394], ["Pd", "6c", 0, 0, 0.3329], ["Ag", "3b", 0, 0, 0.5], ["Ag", "18h", 0.1663, 0.8337, 0.2529]], "relaxed_in": "r²SCAN", "starting_structure": "a calculated one from the Alexandria database"}, "ground_state": {"method": "r²SCAN", "program": "dft", "energy_above_hull_meV_per_atom": 55, "magnetic_order": "none"}, "notes_on_the_results": {"notes": ["The plasma frequency is 4.43 eV in the ab plane and 4.29 along c, with a root mean square of 4.39. On their own k-mesh, these sums have 0.45 states per eV and atom at the Fermi level.", "The resistivity times λ is 16.7 × 10⁻¹⁶ Ω m² in the ab plane and 17.1 along c, with a harmonic mean of 16.8."]}, "run_times": {"this_property": ["r²SCAN single point with band energies (12 atoms, 196 k-points, bands at 35 k-points): 63 s on 4 vCPUs (Intel Xeon).", "r²SCAN single point with band energies, 4 runs (12 atoms, 196 k-points): from 22 s (bands at 98 k-points) to 61 s (bands at 320 k-points) on 16 vCPUs, summing to 2.7 min.", "BoltzTraP2, band interpolation and Boltzmann transport, 3 runs (12 atoms, 6 bands): from 5 s (35 irreducible k-points) to 8 s (98 irreducible k-points) on 4 vCPUs, summing to 20 s.", "Together these used 49 vCPU-minutes."]}}